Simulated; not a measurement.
{"formula": "BaCoTaO5", "space_group": "C2/c", "property": "effective masses", "method": {"name": "r²SCAN+U without spin–orbit coupling or phonons, as the bare bands' conductivity masses, averaged over each edge's carriers at 300 K", "program": "The DFT code and BoltzTraP2 26.3.1"}, "notes": ["A carrier's mass is the harmonic mean over directions.", "The distance to the next band is the least at one k-point, among the states within 0.1 eV of the edge.", "The moments are held in their order, which a real crystal may have lost at 300 K. Another order, even of nearly the same energy, can halve or double a heavy mass.", "These masses can depend strongly on the U, and with the same U two codes differed by a quarter in one of our tests. Real carriers in such a crystal may hop as small polarons, which are left out.", "The remaining notes are on the crystal's structure and ground state.", "In our tests on oxides, the gap in r²SCAN with a U missed measured ones by 0.5 eV on average, and was about as often too wide as too narrow.", "r²SCAN+U can choose the wrong magnetic order, or give one to a crystal that really has none."], "caution": "Some of these results are doubtful; see the notes after them.", "values": {"electron_mass_mₑ": 20, "electron_masses_by_direction_mₑ": {"at 15° from [10−1]": 15, "along b": 21, "at 10° from [101]": 32}, "electron_density_of_states_mass_mₑ": 13, "effective_density_of_conduction_states_at_300_K_per_cm3": 1.1e+21, "distance_to_the_next_conduction_band_of_its_spin_eV": 0.0, "hole_mass_mₑ": 4.6, "hole_masses_by_direction_mₑ": {"at 9° from the normal to the bc plane": 2.0, "at 9° from c": 12, "along b": 16}, "hole_density_of_states_mass_mₑ": 7.9, "effective_density_of_valence_states_at_300_K_per_cm3": 5.5e+20, "distance_to_the_next_valence_band_of_its_spin_eV": 0.0}, "structure": {"cell": {"a": 6.89, "b": 9.598, "c": 7.521, "beta": 111.81}, "sites": [["Ba", "4e", 0, 0.3307, 0.25], ["Co", "4e", 0, 0.6843, 0.25], ["Ta", "4a", 0, 0, 0], ["O", "4e", 0, 0.0562, 0.25], ["O", "8f", 0.0826, 0.1932, 0.5967], ["O", "8f", 0.1994, 0.438, 0.9126]], "relaxed_in": "r²SCAN+U (U = 2.3 eV on Co)", "starting_structure": "a calculated one from the Alexandria database"}, "ground_state": {"method": "r²SCAN+U", "program": "dft", "energy_above_hull_meV_per_atom": 82, "magnetic_order": "antiferromagnetic"}, "notes_on_the_results": {"notes": ["The gap of these bands, 1.41 eV, is well under HSE06's, 2.72, but HSE06 can overstate the gaps of such compounds, so either may be the nearer.", "The magnetic cell is twice as large as the crystal's primitive cell. That folds the bands, so the next band can be the same one, brought from another wavevector."], "on_the_method": {"known_error": "We have no test on magnets or on bands as narrow as its electrons' and holes', whose masses depend strongly on the functional and the U, and whose real carriers often hop as small polarons."}}, "run_times": {"this_property": ["r²SCAN+U single point with band energies, 6 runs (32 atoms, 90 k-points, spin-polarised): from 35 s (bands at 1 k-point) to 3.9 min (bands at 320 k-points) on 16 vCPUs (AMD EPYC), summing to 14 min.", "BoltzTraP2, band interpolation and Boltzmann transport (32 atoms, 12 bands, 429 irreducible k-points): 6 s on 4 vCPUs (Intel Xeon).", "Together these used 3.8 vCPU-hours."]}}